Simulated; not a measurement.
{"formula": "Ca2PtGe2", "space_group": "C2/m", "property": "relaxed structure and formation energy", "method": {"name": "r²SCAN", "program": "dft", "known_error": "On alloys and other crystals with few anions or none in our tests, it missed measured formation enthalpies by 0.05 eV per atom and volumes by 1.5% on average. Its competing phases and elements may have used one too. Put on one zero, their energies agreed within 0.13 meV per atom in nine of ten, but about one magnetic run in fifty ended in another state."}, "notes": ["A learned potential took the relaxation's first steps, and DFT finished it. No distortion of lower symmetry was looked for, except any that an order of spins or orbitals brings, so the crystal may be unstable against one.", "The values with spin–orbit coupling rest on a further run, with no atom moved. All the others leave it out.", "The hull is built from a list of measured and predicted phases of these elements, in the same method. Most of those were relaxed by a learned potential and then loosely by DFT, which in a few left the potential's cell as it was.", "In our tests the cohesive energies of 22 transition metals missed by 0.4 eV per atom on average, and a compound carries its elements' errors in proportion.", "The states at the Fermi level are averaged over about 0.1 eV.", "A label such as Ca1 counts that element's sites, in the structure's order.", "The formation energy is relative to fcc Ca, fcc Pt and diamond Ge.", "Our list of phases has no other structure of this formula, so none was compared."], "structure": {"cell": {"a": 10.68, "b": 4.372, "c": 10.532, "beta": 118.15}, "sites": [["Ca", "4i", 0.0075, 0, 0.3272], ["Ca", "4i", 0.189, 0, 0.1112], ["Pt", "4i", 0.2725, 0, 0.6549], ["Ge", "4i", 0.3525, 0, 0.4447], ["Ge", "4i", 0.4848, 0, 0.1138]], "relaxed_in": "r²SCAN", "before_relaxation": {"source": "a calculated one from the Open Quantum Materials Database", "space_group": "C2/m", "cell": {"a": 10.728, "b": 4.407, "c": 10.576, "beta": 118.04}, "sites": [["Ca", "4i", 0.0063, 0, 0.3267], ["Ca", "4i", 0.1885, 0, 0.111], ["Pt", "4i", 0.2732, 0, 0.6554], ["Ge", "4i", 0.3522, 0, 0.4453], ["Ge", "4i", 0.4838, 0, 0.114]]}}, "values": {"formation_energy_eV_per_atom": -0.9, "energy_above_hull_meV_per_atom": 1, "cohesive_energy_eV_per_atom": 4.42, "band_gap_eV": 0.0, "states_at_fermi_level_per_eV_per_atom": 0.32, "unenhanced_sommerfeld_coefficient_mJ_per_K2_per_mol_of_atoms": 0.76, "density_g_per_cm3": 6.44, "volume_Å3_per_atom": 21.68, "magnetic_order": "none", "formation_energy_with_spin_orbit_eV_per_atom": -0.891, "band_gap_with_spin_orbit_eV": 0.0, "states_at_fermi_level_with_spin_orbit_per_eV_per_atom": 0.32, "dimensions_of_bonding": 3, "is_polar": false, "nearest_neighbours_Å": {"Pt–Ge": 2.52, "Ge–Ge": 2.57, "Ca–Ge": 3.06}, "neighbours": {"Ca1": "7 Ge at 3.06 to 3.31 Å, 4 Pt (1 at 3.08, 2 at 3.15 and 1 at 3.27 Å) and 4 Ca (1 at 3.62, 1 at 3.72 and 2 at 3.77 Å)", "Ca2": "6 Ge (3 at 3.10, 2 at 3.11 and 1 at 3.15 Å), 2 Pt at 3.17 Å and 6 Ca at 3.59 to 3.85 Å", "Pt": "4 Ge (2 at 2.52, 1 at 2.59 and 1 at 2.72 Å) and 6 Ca at 3.08 to 3.27 Å", "Ge1": "3 Pt (2 at 2.52 and 1 at 2.72 Å), 1 Ge at 2.80 Å and 6 Ca at 3.07 to 3.31 Å", "Ge2": "1 Ge at 2.57 Å, 1 Pt at 2.59 Å (Ge–Ge–Pt 112°) and 7 Ca at 3.06 to 3.15 Å"}, "shortest_distances_of_other_pairs_Å": {"Pt–Pt": 3.76}, "lowest_mixture_of_other_formulas": [{"formula": "Ca3PtGe3", "space_group": "C2/m", "share_of_atoms": 0.7, "formation_energy_eV_per_atom": -0.868, "structure_is_by_analogy": true}, {"formula": "CaPtGe", "space_group": "Pnma", "share_of_atoms": 0.3, "formation_energy_eV_per_atom": -0.979, "structure_is_from": "the Materials Project"}], "energy_above_that_mixture_meV_per_atom": 1}, "notes_on_the_results": {"notes": ["The relaxed crystal is itself among the listed phases, one from OQMD.", "No lower state came from starting with parallel or opposed spins."]}, "run_times": {"relaxation_and_ground_state": ["The learned potential PET-MAD, first guess at the structure, which DFT may not use (10 atoms): 10 s on 4 vCPUs (Intel Xeon).", "r²SCAN single point, 3 runs (10 atoms): from 17 s to 26 s (both of those: 192 k-points, light settings) on 4 vCPUs (AMD EPYC), summing to 61 s.", "r²SCAN single point, 8 runs: from 10 s (10 atoms, 192 k-points, spin-polarised, light settings) to 23 s (20 atoms, 96 k-points, spin-polarised, light settings) on 16 vCPUs (AMD EPYC), summing to 2.1 min.", "r²SCAN relaxation (10 atoms, 200 k-points, 5 steps): 16 s on 16 vCPUs (AMD EPYC).", "r²SCAN single point with band energies (10 atoms, 240 k-points, bands at 283 k-points): 19 s on 16 vCPUs (AMD EPYC).", "r²SCAN single point with density of states (10 atoms, 100 k-points, 800-point k-mesh for the density of states): 18 s on 16 vCPUs (AMD EPYC).", "r²SCAN+SOC single point with density of states (10 atoms, 100 k-points, 800-point k-mesh for the density of states): 43 s on 16 vCPUs (AMD EPYC).", "Together these used 64 vCPU-minutes."]}}